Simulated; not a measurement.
{"material": "amorphous Si₄₉C₂₃N₁₉H₉ at 2.643 g/cm³", "nominal_atomic_percent": {"C": 23.0, "H": 9.0, "N": 19.0, "Si": 49.0}, "how_its_cells_were_made": "Learned potentials (NEPs) cooled 6 melts of about 107 atoms (starting temperature 3600 to 4000 K) at 8.2 to 35 K/ps, at the stated density. Of several coolings of each, the amorphous one of lowest energy was annealed by the learned potential PET-MAD. The amorphous ones were 1 from NEP89 and 5 from the NEP fitted to PBEsol. VASP, in r²SCAN+rVV10 without spin, then relaxed each glass's atoms at 0 K. Springs hindered gas molecules from forming while it was hot. The density is an input. So fast a quench leaves far more dangling bonds than a real film has, and the composition may really crystallise or unmix.", "cell": "Number 1 of 6. One cell's values scatter about the glass's.", "atoms_in_the_cell": {"C": 24, "H": 10, "N": 20, "Si": 52}, "structure": {"method": "A learned potential's quench, last relaxed in r²SCAN+rVV10 by our DFT code.", "cubic_cell_side_angstrom": 10.86, "positions_angstrom": {"C": [[7.9, 3.24, 1.2], [5.01, 2.1, 1.41], [10.77, 9.6, 9.24], [5.86, 8.15, 10.19], [4.66, 9.9, 1.73], [8.32, 6.26, 0.72], [6.75, 2.57, 9.49], [8.44, 9.88, 5.28], [7.84, 10.37, 8.53], [3.68, 4.1, 4.62], [4.68, 1.13, 4.33], [0.37, 6.27, 7.77], [4.86, 0.27, 9.47], [6.29, 5.44, 8.93], [10.13, 1.16, 1.76], [4.48, 2.3, 7.06], [7.55, 1.56, 6.1], [9.28, 4.58, 9.44], [2.86, 9.04, 10.05], [10.17, 3.32, 6.89], [3.48, 5.29, 7.63], [2.5, 4.63, 1.91], [0.45, 6.99, 10.83], [7.33, 0.3, 0.49]], "H": [[0.24, 10.09, 3.47], [5.54, 10.76, 6.63], [8.2, 4.13, 5.31], [9.97, 7.87, 4.08], [10.3, 6.6, 2.53], [1.64, 10.82, 4.79], [5.66, 4.57, 0.43], [7.7, 6.2, 1.62], [8.41, 5.21, 3.23], [9.38, 7.7, 6.45]], "N": [[10.6, 3.93, 1.0], [6.45, 3.53, 3.6], [10.27, 0.58, 7.14], [7.47, 1.12, 3.12], [0.78, 8.72, 5.92], [9.54, 9.02, 1.62], [2.86, 7.61, 1.76], [8.73, 7.41, 9.1], [3.97, 3.24, 9.63], [2.95, 10.4, 7.0], [10.02, 1.46, 4.59], [3.57, 6.11, 10.38], [10.41, 1.83, 9.71], [5.77, 4.95, 6.01], [2.07, 1.11, 8.69], [1.84, 1.99, 5.72], [1.29, 9.78, 1.08], [1.3, 3.76, 8.95], [3.32, 9.08, 4.26], [1.92, 2.19, 0.46]], "Si": [[5.32, 0.41, 0.6], [0.14, 2.24, 0.52], [7.58, 0.93, 9.67], [8.29, 3.28, 6.54], [4.27, 4.16, 6.41], [3.08, 2.32, 4.24], [5.87, 1.96, 3.13], [8.07, 9.41, 0.73], [5.8, 7.1, 3.34], [2.96, 9.24, 1.09], [6.04, 9.58, 8.82], [6.77, 6.01, 7.06], [7.58, 4.1, 8.64], [2.2, 9.69, 5.5], [0.15, 0.47, 8.72], [10.77, 10.21, 2.03], [2.81, 1.31, 6.96], [2.32, 6.22, 0.76], [5.52, 4.81, 4.29], [2.48, 5.31, 3.76], [4.06, 7.65, 9.65], [2.34, 2.64, 9.7], [9.9, 7.28, 1.26], [1.0, 8.8, 10.44], [3.44, 7.5, 3.43], [8.98, 9.1, 9.42], [0.7, 4.29, 2.47], [3.62, 7.2, 7.4], [8.51, 0.08, 6.9], [5.97, 8.47, 1.26], [9.89, 8.57, 5.36], [10.15, 6.33, 9.25], [4.69, 10.13, 3.72], [6.22, 3.2, 0.44], [7.26, 6.78, 9.95], [3.08, 2.81, 1.71], [0.02, 1.84, 6.03], [5.69, 8.16, 6.86], [5.65, 1.25, 6.01], [9.04, 4.49, 0.4], [5.06, 2.09, 8.84], [4.35, 4.99, 9.28], [6.59, 8.98, 4.83], [8.28, 1.43, 1.58], [1.18, 7.83, 7.35], [10.23, 2.48, 3.22], [3.19, 10.44, 8.85], [0.02, 5.04, 6.11], [8.37, 0.79, 4.57], [1.68, 4.93, 7.7], [10.46, 3.35, 8.72], [8.11, 3.77, 3.01]]}}, "density": {"method": "It's an input.", "g_per_cm3": 2.64}, "pressure": {"method": "The static pressure at that density, in r²SCAN+rVV10 by our DFT code.", "known_error": "It was within 1.5 GPa of VASP's in 19 films. It depends on the quench, and isn't a prediction of a deposited film's stress.", "gpa": -7.6}, "thermal_conductivity": {"method": "Calculated by the harmonic theory of Allen and Feldman, in r²SCAN+rVV10 without spin, by our plane-wave PAW DFT code. That relaxed the cell's atoms again at its volume, to 0.003 eV/Å, and found its force constants by perturbation theory, at 500 eV and the k-point (¼, ¼, ¼). They were interpolated to 4×4×4 wavevectors, with the long-ranged forces of the Born charges. A mode's diffusivity sums its couplings to the others by the heat flux, and we gave that sum's delta function a Gaussian's standard deviation of 1.6 meV, which is four spacings of the lower half of the modes. The modes have Bose–Einstein statistics, and the structure is frozen at every temperature. Anharmonicity, the long free paths of sound waves, any electrons' heat and a film's interfaces are left out.", "known_error": "It failed its check, and can read far too low. For 17 films of silicon nitride, silicon and carbon at room temperature, it gave a median 0.7 of the measured value, and 0.4 to 1.0 for eight in ten. It told them apart no better than one constant does. Hydrogenated silicon came out at a third of the measured value, and a bulk diamond-like carbon at under a tenth. Three carbon films read 0.8 to 1.5 at room temperature, and 0.4 to 0.9 at 100 K.", "cautions": ["Some of these results are doubtful; see the notes after them."], "at_300_k_w_per_m_k": 1.04, "along_x_y_and_z_at_300_k_w_per_m_k": [1.1, 1.04, 0.978], "by_temperature_w_per_m_k": {"100 K": 0.435, "150 K": 0.671, "200 K": 0.837, "250 K": 0.954, "300 K": 1.04, "400 K": 1.15, "500 K": 1.21, "600 K": 1.25}, "notes_on_the_results": {"cautions": ["In this cell, halving or doubling the Gaussian changes the value at 100 K by 18%."]}}, "dielectric_response": {"method": "Perturbation theory in r²SCAN+rVV10 by our DFT code, on a shifted 2×2×2 mesh, with the ions' part from the harmonic modes at Γ. One soft mode can dominate that part in a cell.", "known_error": "These weren't checked against measurements, and defect levels in a quenched cell's gap can inflate them. In 16 cells the electronic constant was a median 7% above that of a method in VASP, and the static one 11%.", "electronic_dielectric_constant": 8.19, "static_dielectric_constant": 13.6, "mean_born_charges_e": {"C": -2.64, "H": -0.52, "N": -2.99, "Si": 2.47}}, "run_times": ["r²SCAN+rVV10 relaxation, perturbation theory with a field and Allen–Feldman sums in our DFT code (106 atoms): 605 s on 16 vCPUs (AMD EPYC)."]}